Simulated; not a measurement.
{"formula": "Y6As2Te3S", "space_group": "C2/m", "property": "band gap", "method": {"name": "HSE06, without phonons or spin–orbit coupling, but for the values that name the coupling", "program": "dft", "known_error": "In our tests HSE06 closed several narrow gaps, of up to 0.3 eV, and an optical one of 0.75 eV. A zero can also be false where the real crystal has a lower symmetry."}, "notes": ["The calculation keeps the crystal's symmetry, so it could miss a gap that needs orbitals or charges to order, or atoms to pair."], "values": {"band_gap_eV": 0.0, "band_gap_with_spin_orbit_eV": 0.0}, "structure": {"cell": {"a": 18.434, "b": 4.147, "c": 8.47, "beta": 105.25}, "sites": [["Y", "4i", 0.1549, 0, 0.5973], ["Y", "4i", 0.1731, 0, 0.0642], ["Y", "4i", 0.4935, 0, 0.2776], ["As", "4i", 0.3335, 0, 0.1683], ["Te", "2a", 0, 0, 0], ["Te", "4i", 0.3322, 0, 0.6659], ["S", "2c", 0, 0, 0.5]], "relaxed_in": "r²SCAN+rVV10", "starting_structure": "a calculated one from the Alexandria database"}, "ground_state": {"method": "r²SCAN+rVV10", "program": "dft", "energy_above_hull_meV_per_atom": 25, "band_gap_eV": 0.0, "band_gap_with_spin_orbit_eV": 0.0, "magnetic_order": "none"}, "notes_on_the_results": {"notes": ["When HSE06 is made self-consistent with spin–orbit coupling, there is still no gap."]}, "run_times": {"this_property": ["HSE06 single point with band energies (12 atoms, 80 k-points, bands at 11 k-points): 31 s on 32 vCPUs (AMD EPYC).", "r²SCAN+SOC single point with band energies (12 atoms, 96 k-points, with a search for the band edges over many further k-points): 40 s on 16 vCPUs (AMD EPYC).", "HSE06+SOC single point with band energies (12 atoms, 80 k-points, bands at 2 k-points): 4.4 min on 32 vCPUs (AMD EPYC).", "r²SCAN single point (12 atoms, 36 k-points): 9 s on 4 vCPUs (AMD EPYC).", "r²SCAN single point (12 atoms, 288 k-points): 16 s on 16 vCPUs (AMD EPYC).", "r²SCAN single point with band energies (12 atoms, 160 k-points, bands at 225 k-points): 18 s on 16 vCPUs (AMD EPYC).", "Together these used 2.9 vCPU-hours."]}}